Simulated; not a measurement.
{"step": "AlF* → Al* + F*", "face": "Ir(111)", "about": "Part of a network of reactions for the thermal atomic layer deposition of Ir on itself. The slab was cut from the crystal at rev-vdW-DF2's lattice (a = 3.859 Å), and is 11.1 Å thick, with its lowest 67% of atoms held. In rev-vdW-DF2's tests of this slab with Cl, CO and an adatom, a finer k-mesh than the energies' moved an energy of adsorption by up to 0.02 eV (1.0%), a wider cell (where the site was the same) by 0.05 eV (2.3%), and more held layers by 0.06 eV (2.9%), where the percentages are of those energies' mean size.", "method": "Plane-wave PAW DFT in our DFT code. rev-vdW-DF2 made the structures and vibrations, from starts that learned potentials proposed, and r²SCAN+rVV10, optB88-vdW and RPBE are single points on those structures. optB88-vdW is close kin to rev-vdW-DF2, so their agreement shows little, and RPBE has no dispersion, so it binds large fragments too weakly. A star marks what is adsorbed. Each fragment is alone in its cell on a clean face, where a film that grows is crowded and rough. Energies are electronic, with no zero-point energy unless they say so. The slab is Ir96, with its lowest 64 atoms held, in a cell of 1.03 nm² by 27.5 Å, with a dipole correction. Its k-mesh is 2×2 shifted for structures and 3×3 shifted for energies, which are extrapolated from a Gaussian smearing of 0.2 eV. Each energy had a search for lower electronic states. rev-vdW-DF2's also tested for a magnet, and the other methods have spin only where it found one. Wavenumbers are with the slab held still, so by the reduced mass the stretch of a bond to one of its atoms is too low, by up to about half where that atom is much the lighter. Reactants and products are each at their lowest found, and apart, from runs that aren't among those timed here. Free molecules and solids were relaxed in rev-vdW-DF2 too, in cells and meshes of their own, and each method has one cutoff for them and the slab. Atoms count as bonded within 1.22 times the sum of their covalent radii plus 0.1 Å, and hollows of different stacking aren't told apart.", "search": "The learned potential PET-MAD began 18 scans and 40 guesses with the bonds half made, and refined the lowest, which it also tried at 24 other places. Another learned potential climbed from 32 copies of the lowest tops. DFT tried 2 of the lowest paths, and a lower one may exist. Moves between sites and conformers are taken to be faster than the step. One calculator jumped between all these structures, which is the likely cause of any warning on its trajectory's energy.", "known_errors": ["Against 15 barriers of small molecules on Ru, Rh, Ir and NiAl, derived from measurements (three are those of functionals that match molecular beams, one of them RPBE), the mean absolute error was 0.41 eV (46% of the mean size) in rev-vdW-DF2, 0.50 (55%) in r²SCAN+rVV10, 0.35 (39%) in optB88-vdW and 0.16 (18%) in RPBE. On average rev-vdW-DF2 put the 7 from the gas 0.56 eV (77%) too low, the 5 splittings on the surface 0.29 eV (31%) too low and the 3 recombinations 0.28 eV (22%) too high. In rev-vdW-DF2, 29 differences between them of over 0.2 eV (0.87 on average) were 58% off, and 86% had the right sign. So rev-vdW-DF2 missed our pass mark (0.2 eV and 25%, with differences under 50% off and 85% right in sign). RPBE met it. Trends between faces are barely tested. No measured case had a halogen, a precursor or a large ligand, or was on Mo or a silicide.", "In all 26 whole reactions that were checked against tabulated enthalpies (of metal halides, carbonyls and RuO₄), all four methods put the way from the gaseous precursor to the film too far uphill, by a mean 1.6 to 1.9 eV a molecule (47% to 57% of the mean size). Their spread doesn't show this error, and how it's shared among the steps is unknown.", "A random 162 steps were searched again on PET-MAD alone, about three times as hard and from another seed. In rev-vdW-DF2 its top was over 0.1 eV lower (about 14% of a typical barrier) in 24, and that much higher in 11. Only 10 of the lower ones were converged saddles that lead to the products, and those were at most 0.5 eV lower.", "As a test of the program alone, VASP made r²SCAN+rVV10 single points on the same structures for 1099 steps of smaller fragments without spin. Its barriers differed from our DFT code's by a mean 0.004 eV (0.6% of their mean size), and by at most 0.03."], "outcome": "The top is a saddle that was converged on DFT's forces, with a negative curvature along its mode. DFT relaxations from its two sides gave the structures before and after it. Those could stop at 0.05 eV/Å, so either may be a shelf and no true minimum.", "top_above_the_reactants_eV": {"rev-vdW-DF2": 2.52, "r²SCAN+rVV10": 2.68, "optB88-vdW": 2.53, "RPBE": 2.73, "range": "0.21 eV, 8% of their mean size (0.16 eV without RPBE)"}, "top_above_the_free_molecule_eV": {"rev-vdW-DF2": -0.88, "r²SCAN+rVV10": -1.34, "optB88-vdW": -0.81, "RPBE": -0.28, "range": "1.06 eV, 128% of their mean size (0.53 eV without RPBE)", "signs": "agree"}, "reaction_energy_eV": {"rev-vdW-DF2": 2.34, "r²SCAN+rVV10": 2.42, "optB88-vdW": 2.37, "RPBE": 2.55, "range": "0.21 eV, 9% of their mean size (0.08 eV without RPBE)", "signs": "agree"}, "rates": {"about": "By transition-state theory, at kT/h over the highest in free energy of the top and the two sides, with no tunnelling, diffusion or count of equivalent paths. Where two fragments meet, a constant is per site, and is to be multiplied by both coverages. The adsorbate's atoms vibrate harmonically on a rigid slab, with imaginary modes and those under 50 cm⁻¹ raised to that, which understates the entropy of what is loosely bound.", "°C": [200, 300, 400], "forward": {"rev-vdW-DF2_zero_point_change_to_the_top_eV": -0.02, "rev-vdW-DF2_prefactor_over_the_top_at_300_°C_per_s": "2.2e+12", "log10_rate_constant_per_s": {"rev-vdW-DF2": [-14.3, -9.6, -6.3], "r²SCAN+rVV10": [-16.0, -11.0, -7.5], "optB88-vdW": [-14.4, -9.7, -6.4], "RPBE": [-16.5, -11.5, -7.9], "range": [2.2, 1.9, 1.6], "range_without_RPBE": [1.7, 1.4, 1.2]}}, "backward": {"rev-vdW-DF2_zero_point_change_to_the_top_eV": -0.01, "rev-vdW-DF2_prefactor_over_the_top_at_300_°C_per_s": "3.5e+12", "log10_rate_constant_per_s": {"rev-vdW-DF2": [10.8, 11.1, 11.3], "r²SCAN+rVV10": [9.9, 10.4, 10.7], "optB88-vdW": [10.9, 11.2, 11.4], "RPBE": [10.7, 11.0, 11.3], "range": [1.0, 0.8, 0.7], "range_without_RPBE": [1.0, 0.8, 0.7]}}, "from_the_gas": {"about": "Of an ideal gas that is trapped at every collision, and then either leaves or takes this step, on 15 sites a nm².", "collisions_per_site_and_s_at_10_Pa": [12000.0, 11000.0, 10000.0], "log10_chance_per_collision": {"rev-vdW-DF2": [0.0, 0.0, 0.0], "r²SCAN+rVV10": [0.0, 0.0, 0.0], "optB88-vdW": [0.0, 0.0, 0.0], "RPBE": [-1.1, -1.5, -1.7], "range": [1.1, 1.5, 1.7], "range_without_RPBE": [0.0, 0.0, 0.0]}}}, "in_rev-vdW-DF2": {"apart": {"AlF*": "Al to 3 Ir", "Al*": "Al to 3 Ir", "F*": "F to 1 Ir"}, "along_the_path": {"before": {"eV_against_the_top_on_the_structures_mesh": -2.52, "parting_Al1–F2_Å": 1.65, "bonded": "Al to 3 Ir"}, "top": {"eV_against_the_top_on_the_structures_mesh": 0.0, "parting_Al1–F2_Å": 3.56, "bonded": "Al to 4 Ir; F to 1 Ir"}, "after": {"eV_against_the_top_on_the_structures_mesh": -0.19, "parting_Al1–F2_Å": 4.18, "bonded": "Al to 3 Ir; F to 1 Ir"}}, "at_the_top": {"bonds_to_the_slab_Å": {"Al1–Ir(s)": [2.4, 2.41, 3.02, 3.1], "F2–Ir(s)": [1.97]}, "bader_charge_e": 0.67, "bader_charges_e": {"Al1": 1.27, "F2": -0.59}, "work_function_eV": {"clean": 5.75, "with_it": 5.47}, "d_band_centre_of_the_bonded_atoms_when_clean_eV": -2.13, "largest_move_of_a_slab_atom_Å": 0.09, "wavenumbers_cm-1": "95i 108 119 221 307 474", "structure_Å": "Al1 0.00 0.00 1.96; F2 0.69 3.49 2.05; Ir(s) -2.09 -1.23 0.03; Ir(s) 0.71 -1.29 0.04; Ir(s) -0.76 1.20 0.02; Ir(s) 2.03 1.12 0.02; Ir(s) 0.65 3.52 0.08"}}, "notes": ["No barrier was sought between the gas and its adsorbed state."], "run_times": ["a search for a fragment's poses with the learned potential PET-MAD (98 atoms): 132 s on 16 vCPUs (AMD EPYC).", "a search for a step's saddles with the learned potential PET-MAD (98 atoms): 1,440 s on 16 vCPUs (AMD EPYC).", "rev-vdW-DF2 search for a saddle and its ends in our DFT code, with the learned potential PET-MAD choosing the steps, 2 runs (98 atoms): 640 to 3,508 s each on 16 vCPUs (AMD EPYC, Intel Xeon).", "rev-vdW-DF2 relaxation of a slab in our DFT code (96 atoms): 58 s on 16 vCPUs (AMD EPYC).", "rev-vdW-DF2 single point on a slab in our DFT code, with a search for lower electronic states, 3 runs (96 to 98 atoms): 30 to 1,156 s each on 16 vCPUs (AMD EPYC, Intel Xeon).", "r²SCAN+rVV10 single point on a slab in our DFT code, with a search for lower electronic states, 2 runs (96 to 98 atoms): 206 to 517 s each on 16 vCPUs (AMD EPYC).", "optB88-vdW single point on a slab in our DFT code, with a search for lower electronic states, 2 runs (96 to 98 atoms): 52 to 79 s each on 16 vCPUs (AMD EPYC).", "RPBE single point on a slab in our DFT code, with a search for lower electronic states, 2 runs (96 to 98 atoms): 39 to 73 s each on 16 vCPUs (AMD EPYC, Intel Xeon).", "searches for saddles and their ends with a learned potential, and not DFT (98 atoms): 17 s on one shared H100.", "rev-vdW-DF2 force constants of an adsorbate by finite differences in our DFT code (98 atoms): 887 s on 16 vCPUs (Intel Xeon)."]}